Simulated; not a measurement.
{"material": "Ba on InP(110)", "family": "semiconductors under one contact", "design": {"semiconductor": "InP", "face": "(110)", "contact": "Ba"}, "name": "Ba on InP(110)", "semiconductor": "InP", "semiconductor_face": "(110)", "contact": "Ba", "contact_structure": "bcc", "contact_space_group": "Im-3m", "spin": "none, so any magnetic order is left out", "terminating_element": null, "segregated_element": null, "method": "Periodic cells of alternating semiconductor and contact, each with two interfaces and its own orientation of the contact, which takes the strain. The learned potential PET-MAD chose each cell's endings and arrangement. Our DFT code then relaxed all but the semiconductor's middle in r²SCAN (PAW, 480 eV). A barrier joins r²SCAN's Fermi level to the bulk's HSE06 band edges through the electrostatic potential in that middle, with spin–orbit coupling in the valence edge. It and the interface energy are means of the cell's two interfaces. The interface energy is against the bulk semiconductor and the strained contact, whose strain energy is the learned potential's, at the chemical potentials given, and against the pure element for any added atoms. A relaxation has settled once its forces are under 0.12 eV/Å and the next step promises under 0.03 eV, or once they are under 0.35 eV/Å and two steps have gained under 0.03 eV.", "check_against_measurements": {"summary": "The calculated electron barriers were compared with 84 published values, for cleanly laid metals and a few silicides on 16 semiconductors, and their difference between two semiconductors under one contact was 0.42 eV off (root mean square), or 0.38 eV without two partly finished cases. Diamond, SiC, GaN and ZnO were then set aside, as their barriers had been 0.6 to 1.2 eV off in separate checks of changing the contact, and on the other eleven it was 0.30 eV off, against 0.58 eV for predicting none, with barriers that were 0.16 eV too low on average, and nearly 0.4 eV on ZnS, ZnTe and CdTe. The difference between two contacts on one III–V crystal was worse than predicting none, and so was that between two nitrides or other such compounds on Si or Ge. On Ge, counting a later comparison, six of the seven contacts that were calculated under 0.35 eV measure 0.49 to 0.60. The ordered alloys, InAs, GaSb, AlSb, AlP, BP, BAs, BeTe, CdSe, the polar faces of CdS, compound contacts on any of these but Si and Ge, hole barriers, interface energies and the effect of changing the face are unchecked.", "properties": {"electron barrier": {"bar": "missed, with an error in a change of 0.42 eV, against a bar of 0.40 and 1.50 for predicting no change, once two partly finished cases are counted", "least_change_taken_as_resolved": "0.45 eV"}}, "failed": {"a barrier's change between two contacts on one III–V crystal": "an error in a change of 0.22 eV, against a bar of 0.40 and 0.17 for predicting no change", "a barrier's change between two nitrides or other such compounds on Si or Ge": "an error in a change of 0.36 eV, against a bar of 0.40 and 0.26 for predicting no change"}}, "notes": ["every interface is clean and at 0 K; the search lets the outer 3 to 4 Å of each crystal mix, which for a reactive metal can take up most or all of the contact, as that may be only 11 Å thick", "the search is short and can miss the lowest arrangement, and the barriers have no image lowering or band bending", "the k-mesh is shifted to leave out the zone's centre, so states at a band's very edge aren't sampled; a negative barrier means that the Fermi level lies in the band, and its size is rough", "VASP supplied the band edges' small steps from the k-mesh to the true extrema, and the spin–orbit shift"], "caution": "Some of these results are doubtful; see the notes after them.", "electron_barrier_eV": 0.12, "hole_barrier_eV": 1.21, "hse06_band_gap_eV": 1.34, "interface_energy_J_per_m2": -2.27, "values_are": "means over the cells", "cells_without_a_result": 0, "barrier_standard_error_eV": 0.23, "barrier_standard_error_is": "from the difference between a cell's two interfaces", "chemical_potentials_against_the_elements_eV": {"In": -0.38, "P": -0.38, "Ba": 0.0}, "cells": [{"contact_face": "(110)", "contact_strains_percent": [0.9, 0.9], "area_angstrom2": 73.9, "formula": "Ba23In37P38", "electron_barrier_eV": 0.12, "hole_barrier_eV": 1.21, "interface_energy_J_per_m2": -2.27, "rough_electron_barriers_at_the_semiconductors_upper_and_lower_faces_from_the_field_in_its_middle_eV": [-0.1, 0.35], "k_mesh": [4, 4, 1], "largest_force_eV_per_angstrom": 0.069, "relaxation_settled": true, "thickest_mixed_layer_angstrom": 6.7, "contact_atoms": 23, "contact_atoms_over_3.6_angstrom_from_the_semiconductors": 2, "structure_from_the_learned_potential": {"lattice_angstrom": [[4.174, 5.904, 0.0], [-8.349, 5.904, 0.0], [-2.641, 1.915, 42.665]], "species": ["P", "P", "In", "In", "In", "Ba", "Ba", "Ba", "P", "Ba", "Ba", "P", "In", "In", "Ba", "P", "P", "P", "In", "In", "In", "In", "P", "P", "In", "P", "In", "In", "In", "In", "P", "P", "P", "In", "In", "In", "P", "P", "P", "In", "In", "In", "P", "P", "P", "In", "In", "In", "P", "P", "P", "In", "In", "In", "P", "P", "P", "In", "In", "In", "P", "P", "P", "In", "In", "P", "P", "P", "In", "In", "In", "P", "P", "In", "Ba", "Ba", "P", "P", "Ba", "Ba", "Ba", "In", "In", "P", "P", "P", "Ba", "Ba", "Ba", "Ba", "Ba", "Ba", "Ba", "Ba", "Ba", "Ba", "Ba", "Ba"], "cartesian_positions_angstrom": [[-5.188, 7.211, -18.007], [3.33, 5.531, -17.239], [-1.146, 3.938, -16.037], [0.072, 9.128, -16.044], [-6.098, 9.204, -16.418], [-6.686, 5.877, -15.202], [-2.758, 7.084, -15.361], [1.844, 6.24, -14.447], [-5.129, 8.837, -14.07], [0.346, 3.318, -12.527], [-3.947, 3.662, -12.489], [2.092, 7.33, -11.472], [-7.911, 5.967, -11.421], [-0.681, 6.489, -11.3], [-4.219, 7.497, -11.396], [-4.09, 4.68, -9.534], [-4.14, 10.121, -9.493], [-0.111, 4.598, -9.467], [1.783, 2.804, -9.454], [-1.756, 8.805, -9.434], [-2.113, 2.983, -9.34], [-4.171, 11.689, -7.389], [2.122, 7.354, -7.315], [-6.303, 7.363, -7.287], [-4.16, 5.934, -7.304], [-2.06, 7.424, -7.294], [0.002, 5.926, -7.278], [-2.087, 8.855, -5.218], [-6.262, 8.855, -5.218], [-2.087, 2.952, -5.218], [-4.174, 4.428, -5.218], [-4.174, 10.331, -5.218], [0.0, 4.428, -5.218], [-4.174, 5.904, -3.131], [-4.174, 11.807, -3.131], [0.0, 5.904, -3.131], [-2.087, 7.38, -3.131], [-6.262, 7.38, -3.131], [2.087, 7.38, -3.131], [-2.087, 8.855, -1.044], [-6.262, 8.855, -1.044], [-2.087, 2.952, -1.044], [-4.174, 4.428, -1.044], [-4.174, 10.331, -1.044], [0.0, 4.428, -1.044], [-4.174, 5.904, 1.044], [-8.349, 5.904, 1.044], [0.0, 5.904, 1.044], [-2.087, 7.38, 1.044], [-6.262, 7.38, 1.044], [2.087, 7.38, 1.044], [-2.087, 8.855, 3.131], [-6.262, 8.855, 3.131], [-2.087, 2.952, 3.131], [-4.174, 4.428, 3.131], [-4.174, 10.331, 3.131], [0.0, 4.428, 3.131], [-4.174, 5.904, 5.218], [-8.349, 5.904, 5.218], [0.0, 5.904, 5.218], [-2.087, 7.38, 5.218], [-6.262, 7.38, 5.218], [2.087, 7.38, 5.218], [-1.856, 8.842, 7.269], [-2.119, 3.076, 7.207], [0.001, 4.521, 7.395], [-4.126, 4.614, 7.406], [-4.157, 10.195, 7.414], [-6.294, 8.712, 7.399], [-0.682, 6.765, 8.828], [3.756, 5.978, 9.35], [-2.362, 1.708, 9.345], [-6.396, 7.146, 9.561], [-4.387, 4.857, 10.089], [-3.652, 8.591, 10.367], [0.067, 3.676, 10.498], [-1.95, 6.029, 10.941], [2.885, 4.89, 11.863], [0.876, 7.497, 12.314], [-7.014, 6.528, 12.641], [-2.747, 5.434, 13.804], [-4.336, 9.391, 13.996], [1.194, 4.248, 14.159], [-0.756, 2.607, 14.173], [-0.025, 6.421, 15.144], [-4.006, 5.402, 16.788], [-1.706, 8.762, 16.336], [-6.041, 7.599, 16.524], [2.756, 6.301, 16.374], [-1.189, 4.272, 17.094], [-3.908, 10.243, 20.22], [0.361, 2.853, 21.051], [0.324, 7.233, 20.47], [-3.916, 5.835, 19.834], [2.644, 5.562, 24.005], [-2.431, 3.912, 23.802], [-2.074, 8.26, 24.371], [-5.946, 6.854, 23.783]]}, "structure_relaxed_in_r2scan": {"lattice_angstrom": [[4.174, 5.904, 0.0], [-8.349, 5.904, 0.0], [-2.601, 1.911, 42.842]], "species": ["P", "P", "In", "In", "In", "Ba", "Ba", "Ba", "P", "Ba", "Ba", "P", "In", "In", "Ba", "P", "P", "P", "In", "In", "In", "In", "P", "P", "In", "P", "In", "In", "In", "In", "P", "P", "P", "In", "In", "In", "P", "P", "P", "In", "In", "In", "P", "P", "P", "In", "In", "In", "P", "P", "P", "In", "In", "In", "P", "P", "P", "In", "In", "In", "P", "P", "P", "In", "In", "P", "P", "P", "In", "In", "In", "P", "P", "In", "Ba", "Ba", "P", "P", "Ba", "Ba", "Ba", "In", "In", "P", "P", "P", "Ba", "Ba", "Ba", "Ba", "Ba", "Ba", "Ba", "Ba", "Ba", "Ba", "Ba", "Ba"], "cartesian_positions_angstrom": [[-5.17, 7.225, -18.127], [3.28, 5.492, -17.244], [-1.054, 3.955, -16.09], [0.054, 9.126, -16.029], [-6.153, 9.158, -16.435], [-6.715, 5.825, -15.262], [-2.763, 7.055, -15.45], [1.79, 6.316, -14.512], [-5.082, 8.784, -14.1], [0.36, 3.318, -12.567], [-3.942, 3.674, -12.48], [2.067, 7.342, -11.485], [-7.944, 5.996, -11.376], [-0.684, 6.488, -11.286], [-4.228, 7.492, -11.413], [-4.092, 4.692, -9.529], [-4.141, 10.125, -9.491], [-0.113, 4.597, -9.477], [1.777, 2.793, -9.445], [-1.766, 8.819, -9.423], [-2.12, 2.988, -9.358], [-4.166, 11.688, -7.394], [2.117, 7.357, -7.319], [-6.306, 7.36, -7.267], [-4.159, 5.944, -7.304], [-2.056, 7.426, -7.281], [-0.004, 5.918, -7.29], [-2.087, 8.855, -5.218], [-6.262, 8.855, -5.218], [-2.087, 2.952, -5.218], [-4.174, 4.428, -5.218], [-4.174, 10.331, -5.218], [0.0, 4.428, -5.218], [-4.174, 5.904, -3.131], [-4.174, 11.807, -3.131], [0.0, 5.904, -3.131], [-2.087, 7.38, -3.131], [-6.262, 7.38, -3.131], [2.087, 7.38, -3.131], [-2.087, 8.855, -1.044], [-6.262, 8.855, -1.044], [-2.087, 2.952, -1.044], [-4.174, 4.428, -1.044], [-4.174, 10.331, -1.044], [0.0, 4.428, -1.044], [-4.174, 5.904, 1.044], [-8.349, 5.904, 1.044], [0.0, 5.904, 1.044], [-2.087, 7.38, 1.044], [-6.262, 7.38, 1.044], [2.087, 7.38, 1.044], [-2.087, 8.855, 3.131], [-6.262, 8.855, 3.131], [-2.087, 2.952, 3.131], [-4.174, 4.428, 3.131], [-4.174, 10.331, 3.131], [0.0, 4.428, 3.131], [-4.174, 5.904, 5.218], [-8.349, 5.904, 5.218], [0.0, 5.904, 5.218], [-2.087, 7.38, 5.218], [-6.262, 7.38, 5.218], [2.087, 7.38, 5.218], [-1.884, 8.844, 7.268], [-2.152, 3.076, 7.207], [-0.023, 4.52, 7.393], [-4.157, 4.62, 7.409], [-4.187, 10.191, 7.405], [-6.317, 8.69, 7.416], [-0.727, 6.74, 8.82], [3.698, 5.95, 9.372], [-2.398, 1.696, 9.328], [-6.422, 7.114, 9.57], [-4.436, 4.892, 10.082], [-3.687, 8.596, 10.353], [-0.005, 3.639, 10.488], [-2.019, 6.018, 10.932], [2.843, 4.884, 11.858], [0.763, 7.477, 12.263], [-7.041, 6.529, 12.673], [-2.756, 5.42, 13.881], [-4.388, 9.254, 13.918], [1.144, 4.167, 14.138], [-0.878, 2.706, 13.869], [0.021, 6.37, 15.155], [-3.989, 5.206, 17.017], [-1.658, 8.742, 16.335], [-5.705, 7.735, 16.773], [2.917, 6.337, 16.061], [-1.08, 4.276, 17.185], [-3.682, 10.574, 20.058], [0.61, 3.052, 21.25], [0.604, 7.567, 20.173], [-3.682, 6.165, 19.966], [2.64, 5.606, 24.073], [-2.443, 3.83, 23.933], [-2.066, 8.228, 24.453], [-5.92, 6.748, 23.948]]}}], "notes_on_the_results": {"notes": ["at electron barriers under 0.09 eV the Fermi level is inside r²SCAN's own conduction band, whose electrons may hold the barrier up", "in its cell the two crystals have mixed, so the interface isn't abrupt: the barrier there is that of the mixed layer found, and not of the contact's own crystal and face, and the interface energy includes the heat of that reaction, as far as this thin cell and short search let it go"]}, "run_times": ["structure search with the learned potential PET-MAD (98 atoms): 604 s on 16 vCPUs (AMD EPYC).", "r²SCAN relaxation in our DFT code (98 atoms): 146 s on 16 vCPUs (AMD EPYC).", "r²SCAN single point in our DFT code (98 atoms): 400 s on 16 vCPUs (AMD EPYC)."]}